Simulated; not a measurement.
{"formula": "CaTaO2N", "space_group": "Pmc2_1", "property": "the gap in a hybrid made for molecules, with unscreened exchange at long range", "method": {"name": "a long-range corrected hybrid, starting from the crystal as relaxed in r²SCAN", "program": "dft", "settings": {"hybrid": "LC-wPBE"}, "run_in": "LC-ωPBE", "as_run": ["The DFT code calculated the crystal as relaxed in r²SCAN, with no atom moved, in LC-ωPBE, which has no exact exchange at short range and 100% at long range, on PBE."], "in_general": "CAM-B3LYP (Yanai et al., 2004) and LC-ωPBE (Vydrov and Scuseria, 2006) lack a crystal's screening. Spin–orbit coupling and zero-point motion are left out. Allowing for those, in our tests CAM-B3LYP's gaps were 1 to 3 eV too wide in semiconductors and main-group oxides, and LC-ωPBE's 4 to 5, reaching 5 and 7 with partly filled d shells. CAM-B3LYP was within about 1 eV in alkali halides and alkaline-earth fluorides. The DFT code gives the levels and the moments. Our own scripts find the band edges, taking levels between the k-mesh's points from a like hybrid of shorter range.", "caveats": ["The real crystal has O and N mixed. This is an ordered model of it."]}, "notes": ["The DFT code calculated the crystal as relaxed in r²SCAN, with no atom moved, in LC-ωPBE, which has no exact exchange at short range and 100% at long range, on PBE."], "structure": {"cell": {"a": 7.788, "b": 5.559, "c": 5.667}, "sites": [["Ca", "2a", 0, 0.2352, 0], ["Ca", "2b", 0.5, 0.2565, 0.0825], ["Ta", "4c", 0.2543, 0.2645, 0.5469], ["O", "2a", 0, 0.329, 0.5475], ["O", "2b", 0.5, 0.1531, 0.5026], ["O", "4c", 0.2034, 0.0378, 0.2348], ["N", "4c", 0.2953, 0.4643, 0.8154]], "relaxed_in": "r²SCAN", "starting_structure": "a calculated one from the Materials Project"}, "values": {"band_gap_by_LC-ωPBE_in_eV": 7.62}, "notes_on_the_results": {"notes": ["Band gap (LC-ωPBE): 7.62 eV, indirect, from the zone-boundary point k = (0.5, 0, 0) to Γ. The least direct gap is 7.68 eV, at Γ. r²SCAN's own gap is 2.01 eV, and its least direct gap is 2.06 eV. Here k is in the reciprocal axes of the conventional cell."]}, "run_times": {"this_calculation": ["LC-ωPBE single point (20 atoms, 32 k-points): 59 s on 16 vCPUs (AMD EPYC).", "The DFT code, double-range-separated hybrid single point with band energies (20 atoms, 32 k-points, bands at 1 k-point): 62 s on 16 vCPUs (AMD EPYC).", "Together these used 32 vCPU-minutes."]}}